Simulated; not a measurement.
{"formula": "Cs2W3O9(TeO3)", "space_group": "P6_3", "property": "relaxed structure and ground state", "method": {"name": "vdW-DF2", "program": "VASP 6.6.1", "in_general": "The crystal is relaxed with density functional theory in VASP, a plane-wave PAW code, using vdW-DF2, a nonlocal van der Waals functional, with spin. DFT starts from a learned potential's guess (PET-MAD or PET-OMat) where that lies near the starting structure, and from the starting structure too where the guess goes far. A few collinear magnetic orders are tried wherever a moment survives, and the relaxation keeps the starting symmetry unless such an order lowers it. All this is at 0 K, for perfectly ordered crystals, without zero-point energy, spin–orbit coupling or a Hubbard U. VASP gives the energies, forces and stresses, and our own optimiser moves the atoms and the cell, with the stress corrected for the finite cutoff."}, "structure": {"cell": {"a": 7.505, "c": 12.847}, "sites": [["Cs", "2b", "1/3", "2/3", 0], ["Cs", "2b", "1/3", "2/3", 0.3616], ["W", "6c", 0.1461, 0.338, 0.6688], ["Te", "2a", 0, 0, 0.434], ["O", "6c", 0.0895, 0.5476, 0.6336], ["O", "6c", 0.1224, 0.2481, 0.1771], ["O", "6c", 0.1281, 0.8647, 0.505], ["O", "6c", 0.1922, 0.3841, 0.8049]], "relaxed_in": "vdW-DF2", "starting_structure": "a measured one from the Crystallography Open Database", "before_relaxation": {"space_group": "P6_3", "cell": {"a": 7.328, "c": 12.408}, "sites": [["Cs", "2b", "1/3", "2/3", 0], ["Cs", "2b", "1/3", "2/3", 0.3569], ["W", "6c", 0.1459, 0.3387, 0.6635], ["Te", "2a", 0, 0, 0.4269], ["O", "6c", 0.0883, 0.5483, 0.6253], ["O", "6c", 0.1226, 0.2493, 0.1731], ["O", "6c", 0.1284, 0.8664, 0.4988], ["O", "6c", 0.1942, 0.39, 0.8012]]}}, "values": {"volume_Å3_per_atom": 17.4, "density_g_per_cm3": 6.03, "formation_energy_eV_per_atom": -2.334, "band_gap_eV": 2.78, "least_direct_gap_eV": 2.82, "magnetic_order": "none"}, "measured": ["Measured at an unlisted temperature: a = 7.328 Å and c = 12.408 Å (Zhao et al., Crystal Growth & Design, 2015; COD 4513481). The relaxed volume is 8.6% larger. In the measured cell, the relaxed fractional coordinates put every atom within 0.07 Å of its measured place."], "notes_on_the_results": {"notes": ["Relaxed Cs₂W₃O₉(TeO₃): space group P6_3, 36 atoms in the primitive cell, 17.40 Å³ per atom, 6.03 g/cm³", "Neighbours: Cs1 has 15 O at 3.11 to 3.81 Å. Cs2 has 15 O (3 at 3.20 and 12 at 3.61 to 3.84 Å) [3 more O at 4.02 Å]. W has 6 O at 1.78 to 2.17 Å [WO₆ octahedron, uneven bonds, angles 80 to 100°]. Te has 3 O at 1.94 Å [TeO₃ trigonal pyramid]. O1 has 2 W at 1.88 and 2.08 Å (140° apart) and 1 Cs at 3.24 Å. O2 has 2 W at 1.87 and 2.09 Å (150° apart) and 2 Cs at 3.55 and 3.61 Å. O3 has 1 Te at 1.94 Å, 1 W at 2.17 Å (Te–O–W 131°) and 3 Cs (1 at 3.20, 1 at 3.75 and 1 at 3.81 Å). O4 has 1 W at 1.78 Å and 3 Cs (1 at 3.11, 1 at 3.83 and 1 at 3.84 Å). The shortest W–W distance is 3.71 Å.", "Formation energy: −2.334 eV per atom, from bcc Cs (space group Im-3m), bcc W (space group Im-3m), trigonal Te (space group P3_121) and O₂ molecules.", "Magnetism: no moments survive from a start with parallel spins.", "Band gap (vdW-DF2): 2.78 eV, indirect, from K to Γ. The least direct gap is 2.82 eV, at K."]}, "run_times": {"this_calculation": ["The learned potential PET-MAD, first guess at the structure, which DFT may not use (36 atoms): 14 s on 4 vCPUs (Intel Xeon).", "VASP, vdW-DF2 single point, 2 runs (36 atoms): 4.5 min (48 k-points) and 6.2 min (18 k-points, spin-polarised, light settings) on 32 vCPUs (Intel Xeon).", "The learned potential PET-OMat, finite-difference Hessian to precondition DFT's relaxation (36 atoms): 19 s on 4 vCPUs (Intel Xeon).", "VASP, vdW-DF2 relaxation (36 atoms, 18 k-points, 4 steps): 9.9 min on 32 vCPUs (Intel Xeon).", "VASP, vdW-DF2 single point with band energies (36 atoms, 18 k-points, bands at 33 k-points): 8.3 min on 32 vCPUs (Intel Xeon).", "Together these used 15 vCPU-hours."]}}